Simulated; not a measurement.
{"film": "amorphous In–Ga–Zn oxide (In:Ga:Zn = 1:4:1)", "defect": "one added H", "method": "Plane-wave PAW DFT in VASP 6.6.1, with the potentials In_d, Ga_d_GW, Zn, O and H, at 450 eV, in a periodic amorphous cell of about 72 metal atoms, made self-consistent at the one k-point (¼, ¼, ¼). Each run begins with a rough one in PBEsol, which in a charged cell gives a BRMIX warning, as it starts from neutral atoms. Every run is a single point at a structure that r²SCAN relaxed in our DFT code, in a cell that a learned potential had quenched. A defect's structure is a minimum from a search about one site. It needn't be the lowest there, nor its charge the stable one. The cell has one defect for about 100 O, and a uniform background cancels any charge. Its O are matched to the perfect film's by the least movement, which also names any vacant site, and a distance from the defect is from the nearest of that site and its H. r²SCAN and LAK are meta-GGAs, and HSE06 is a screened hybrid. A quadrupole coupling, as NMR sees it, is C_Q = eQV_zz/h, where V_zz is the largest principal value in size of the electric field gradient at the nucleus, with the atoms at rest and no spin. η is that tensor's asymmetry, from 0 to 1, and near 1 the sign of C_Q means little. Q is 2.85783 for ²H, −25.58 for ¹⁷O, 772 for ¹¹⁵In, 107 for ⁷¹Ga and 122 for ⁶⁷Zn, in mb (Pyykkö, Mol. Phys. 116, 1328, 2018), the last good to 8%. The cores are frozen, so their polarisation is left out. The atoms described are any H, any hydroxyl's O, the nearest metal to any H on metal and, where electrons are trapped, the nearby metal or pair of metals whose spheres gain most s electrons in r²SCAN. Beside an H, those must also match the metals that hold the electrons in our DFT code. If that leaves no O or no metal, the most changed one is added, which is that within 4 Å whose 1s level the defect moves most, up or down. In, Ga and Zn count as bonded to O within 2.65, 2.35 and 2.5 Å, and to H within 2.45, 2.2 and 2.25, and H to O within 1.3.", "film's_making": "The film is modelled by 8 cubic, periodic and stoichiometric cells of 174 atoms, with no surface and no hydrogen of their own. A learned potential cooled each from a melt, at 10 K/ps from 1,900 to 700 K, at no pressure. r²SCAN relaxed the cells to zero pressure, though a cube keeps a shear stress of about 1 GPa, and aged them: it put a vacancy (neutral, and +2) or a proton at each O, or a hydride beside each metal atom, relaxed, undid that and relaxed again, and kept any form that was over 0.04 eV lower with no O–O or metal–metal bond. A wider search can still find lower ones. A sputtered or ALD film isn't made so, and its structure may differ.", "known_errors": "Against PySCF's r²SCAN with all electrons in 11 small molecules, the gradients at In, Ga and Zn were on average 10 to 12% too small with the usual potentials, and 2 to 4% with semicore ones, which free the next s and p shells. With either they were about 4% too small at O, and 3% too large at H. In four cells of amorphous InGaZnO₄, semicore potentials raised In's by 10%, Ga's by 9% and Zn's by 4%. No value here is corrected for that. In five defects' cells with the usual potentials, a cutoff of 600 eV or four k-points moved an element's in r²SCAN by under 1% on average. No larger cell was tried, and no second code has repeated a film.", "lab_check": "Against seven measured couplings of Zn, Ga and O in crystalline oxides and hydroxides, r²SCAN's median miss was 20%, which misses our bar of 15%, LAK's 20% and HSE06's 18%. r²SCAN's were 20 to 26% too small at three Ga, 43% at the one Zn, and up to 17% too large at three O. With semicore potentials, which we tried afterwards, its median miss was 18%. We found none at In or H, or in a film.", "series": "Quadrupole couplings: added H atoms in amorphous In–Ga–Zn oxide (In:Ga:Zn = 1:4:1)", "cell": {"name": "cell 1, site 158", "atoms_with_no_defect": "In12 Ga48 Zn12 O102", "side_Å": 12.91, "film's_density_g/cm³": 5.53}, "charge": "−1", "hydrogen_is": "H on metal", "atoms_within_4_Å_of_the_defect_or_described_below,_by_their_numbers_in_this_cell,_xyz_in_Å": "H 174: 0.00 0.00 0.00; Ga 13: 0.42 -0.63 -1.43; Ga 51: 0.61 1.18 1.74; O 96: 1.16 -0.50 2.08; O 173: -1.10 0.07 -2.39; O 163: 1.35 1.00 -2.06; O 94: 1.93 -1.82 -0.81; O 146: 1.07 2.51 0.59; O 76: -0.90 -2.50 -0.93; O 83: -1.11 1.19 2.39; O 106: -1.81 -1.67 2.06; Ga 25: -0.02 3.13 -0.79; Ga 58: -2.12 -2.55 0.47; O 158: -1.79 2.84 -0.36; In 0: 2.75 -1.51 1.27; Ga 38: -0.09 -2.01 2.83; O 114: 0.82 -3.07 1.64; Ga 16: -0.22 1.42 -3.28; O 154: 0.98 -1.50 -3.11; In 4: 1.05 -3.71 -0.45", "about_this_form": ["This form came from a search for H on metal, which usually isn't the lowest at this charge: in r²SCAN a hydroxyl beside a metal–metal bond is often lower.", "The film doesn't go back once this defect is undone, so its changes include a lasting rearrangement."], "nuclei": [{"nucleus": "²H of atom 174", "is": "an H on metal", "neighbours_(and_how_many_O_each_metal_has)": "Ga at 1.62 Å (5 O), Ga at 2.19 Å (4 O); nearest O at 2.44 and 2.63 Å", "C_Q_MHz": {"r²SCAN": 0.07, "LAK": 0.073, "HSE06": 0.071}, "η": {"r²SCAN": 0.05, "LAK": 0.05, "HSE06": 0.06}}, {"nucleus": "¹⁷O of atom 114", "is": "the most changed O within 4 Å", "neighbours_(and_how_many_O_each_metal_has)": "Ga at 1.84 Å (5 O), Zn at 1.99 Å (4 O), In at 2.20 Å (6 O), In at 2.52 Å (6 O)", "from_the_defect_Å": 3.57, "in_the_perfect_film": "Ga at 1.82 Å (4 O), Zn at 2.07 Å (4 O), In at 2.27 Å (6 O), In at 2.34 Å (6 O)", "moved_from_there_Å": 0.11, "in_the_perfect_film_in_r²SCAN": {"C_Q_MHz": -3.82, "η": 0.74}, "C_Q_MHz": {"r²SCAN": -3.65, "LAK": -3.48, "HSE06": -3.83}, "η": {"r²SCAN": 0.21, "LAK": 0.18, "HSE06": 0.21}}, {"nucleus": "⁷¹Ga of atom 13", "is": "the nearest metal to an H on metal", "neighbours": "O at 1.93, 1.97, 1.98, 2.02 and 2.34 Å; H at 1.62 Å; nearest metal Ga at 2.83 Å", "from_the_defect_Å": 1.62, "in_the_perfect_film": "O at 1.91, 1.94, 1.99, 2.00, 2.01 and 2.33 Å; nearest metal Ga at 2.82 Å", "moved_from_there_Å": 0.12, "in_the_perfect_film_in_r²SCAN": {"C_Q_MHz": -13.5, "η": 0.85}, "C_Q_MHz": {"r²SCAN": 23.5, "LAK": 23.8, "HSE06": 24.0}, "η": {"r²SCAN": 0.94, "LAK": 0.93, "HSE06": 0.95}}], "other_atoms_within_4_Å": {"columns": "the atom (and its neighbours), its distance from the defect in Å, C_Q in MHz in the perfect film in r²SCAN, the same here in r²SCAN, LAK and HSE06, and η here in r²SCAN", "rows": ["Ga 51 (4 O and 1 H, was 4 O) 2.19 18.4 -21.3 -21.6 -22.2 0.87", "O 96 (In2Ga2, was InGa2) 2.44 5.64 3.19 3.04 3.25 0.43", "O 173 (Ga3) 2.63 4.50 4.68 4.36 4.88 0.18", "O 163 (Ga3) 2.66 4.16 -4.48 -4.26 -4.62 0.71", "O 94 (In2Ga2) 2.77 1.43 -1.78 -1.73 -1.83 0.82", "O 146 (Ga2Zn) 2.79 5.69 5.69 5.38 5.83 0.41", "O 76 (InGa3) 2.82 3.58 3.79 3.64 3.90 0.77", "O 83 (InGa2) 2.89 4.90 4.99 4.63 5.22 0.50", "O 106 (Ga3) 3.21 4.94 5.42 5.12 5.57 0.29", "Ga 25 (4 O) 3.23 19.5 19.1 19.2 19.7 0.72", "Ga 58 (4 O) 3.35 8.4 7.7 7.7 8.1 0.94", "O 158 (InGa2) 3.38 5.26 5.48 5.10 5.70 0.79", "In 0 (6 O) 3.38 -197 -339 -338 -357 0.33", "Ga 38 (5 O, was 4 O) 3.48 -17.3 -28.4 -28.7 -29.5 0.32", "Ga 16 (5 O) 3.58 -19.1 -21.8 -22.0 -22.8 0.28", "O 154 (Ga3) 3.59 4.12 4.32 4.08 4.51 0.15", "In 4 (6 O) 3.88 -326 -272 -270 -286 0.49"]}, "run_times": ["r²SCAN ground state, with core levels and field gradients, in VASP, 2 runs (174 to 175 atoms): 453 to 756 s each on 16 vCPUs (AMD EPYC).", "LAK ground state, with core levels and field gradients, in VASP (175 atoms): 905 s on 16 vCPUs (Intel Xeon).", "HSE06 ground state, with core levels and field gradients, in VASP (175 atoms): 3,225 s on 16 vCPUs (Intel Xeon)."]}